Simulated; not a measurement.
{"formula": "Y2In5Ge", "space_group": "Pmmm", "property": "electric field gradients and quadrupole couplings", "method": {"name": "r²SCAN", "program": "dft", "known_error": "In our tests on 74 crystals, 83 quadrupole couplings of various elements lay typically 10% from the measured ones, and within 25% four times in five, though small ones can be far off."}, "notes": ["The gradients are for atoms at rest. Vzz is the tensor's principal value of largest size. A coupling is the size of eQVzz/h, for the isotope's tabulated quadrupole moment Q (Stone, IAEA, INDC(NDS)-0833, 2021). A site's number counts its element's sites in the structure's order.", "Spin–orbit coupling is left out, which can move the gradients at and beside In. In our tests it moved some heavy elements' by next to nothing, and Bi's in Bi₂Se₃ by over half."], "caution": "Some of these results are doubtful; see the notes after them.", "structure": {"cell": {"a": 4.449, "b": 4.768, "c": 8.985}, "sites": [["Y", "2q", 0, 0, 0.2651], ["In", "1b", 0.5, 0, 0], ["In", "1e", 0, 0.5, 0], ["In", "1g", 0, 0.5, 0.5], ["In", "2t", 0.5, 0.5, 0.2541], ["Ge", "1d", 0.5, 0, 0.5]], "relaxed_in": "r²SCAN", "starting_structure": "a calculated one, made by putting other elements into a structure from the Materials Project or the Crystallography Open Database and relaxing it with the learned potential PET-OMat"}, "values": {"sites": {"Y": {"Vzz_1e21_V_per_m2": 1.54, "asymmetry": 0.32}, "In1": {"Vzz_1e21_V_per_m2": 11.6, "asymmetry": 0.32, "Vzz_axis": "along b", "isotope": "115In", "quadrupole_coupling_size_MHz": 216, "highest_NQR_line_MHz": 35.7}, "In2": {"Vzz_1e21_V_per_m2": 8.58, "asymmetry": 0.26, "Vzz_axis": "along a", "isotope": "115In", "quadrupole_coupling_size_MHz": 160, "highest_NQR_line_MHz": 26.5}, "In3": {"Vzz_1e21_V_per_m2": 10.6, "asymmetry": 0.48, "Vzz_axis": "along a", "isotope": "115In", "quadrupole_coupling_size_MHz": 198, "highest_NQR_line_MHz": 32.3}, "In4": {"Vzz_1e21_V_per_m2": 9.95, "asymmetry": 0.4, "Vzz_axis": "along c", "isotope": "115In", "quadrupole_coupling_size_MHz": 186, "highest_NQR_line_MHz": 30.5}, "Ge": {"Vzz_1e21_V_per_m2": 15.0, "asymmetry": 0.06, "isotope": "73Ge", "quadrupole_coupling_size_MHz": 71.2, "highest_NQR_line_MHz": 11.9}}}, "ground_state": {"method": "r²SCAN", "program": "dft", "energy_above_hull_meV_per_atom": 29, "magnetic_order": "none"}, "notes_on_the_results": {"notes": ["By Löwdin's projections, In1's p orbital along the axis of Vzz holds 0.56 electrons, and the two across it 0.73 each on average; In3's p orbital along the axis of Vzz holds 0.57 electrons, and the two across it 0.72 each on average; In4's p orbital along the axis of Vzz holds 0.57 electrons, and the two across it 0.72 each on average. These counts move charge from anions to cations, so they compare only between sites with like neighbours, and to about 0.03 electron. In our tests an imbalance of under 0.2 electron followed the gradient poorly.", "At Y and Ge, a coarser mesh of k-points may change the gradient by up to a quarter, or by 0.04 × 10²¹ V/m² where it is small."]}, "run_times": {"this_property": ["r²SCAN single point with electric field gradients, 2 runs (8 atoms): 12 s (990 k-points) and 23 s (2,100 k-points) on 16 vCPUs (AMD EPYC).", "r²SCAN single point (8 atoms, 448 k-points): 27 s on 4 vCPUs (AMD EPYC).", "Together these used 11 vCPU-minutes."]}}